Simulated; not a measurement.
{"formula": "C16H28N6O16U2", "space_group": "P-1", "property": "orbital make-up of the electronic states", "method": {"name": "r²SCAN+rVV10, with Löwdin's projections of the states", "program": "our DFT code", "known_error": "In our tests on 61 crystals, our DFT code and VASP agreed within 0.05 eV on a centre and 1 point on a share nine times in ten, but another choice of orbitals often changes a share by 10 to 60% of itself, and typically moves a centre by 0.1 eV, or by 0.3 for an early metal's d and 0.7 for a metal's p."}, "notes": ["Our DFT code projects the states on free atoms' orbitals, made orthogonal by Löwdin's method, and our own script averages over energy, so counts and shares are approximate.", "A shell's centre is the mean energy of the middle 80% of its filled states, over all its element's atoms, and its marks are the means around their 10% and 90% points. Its count includes its share of the bonds, so a formally empty shell has one too.", "What a shell has below the lowest energy that is counted, as in the 2s bands of N, O and F, is left out, so its count can be short.", "Energies are from the valence-band top, and states are counted down to −12 eV. A shell may have gaps between its marks, so its centre is a mean and needn't be a level. Weight in a distant band can pull a mark far out, and the centre too.", "In reality the 5f states of U are much changed by spin–orbit coupling and by correlation, which are left out, so their figures are only a rough guide.", "The shares of the highest filled and the lowest empty state are means over any states that are degenerate with them. Those within 0.3 eV can differ, since a flatter band nearby can outweigh that state.", "The rest of the states lies in shells that aren't named, such as most elements' outer s, or in no orbital, as between the atoms. Most metals' empty p shells aren't projected on, so their neighbours' counts and shares take in part of that weight.", "The d shell of U is wide enough to take in part of the neighbours' states, so its weight in the filled states can be too high.", "The remaining notes are on the crystal's structure and ground state.", "In a crystal of molecules, the gap in r²SCAN+rVV10 was typically 35 to 45% narrower than by G₀W₀ in our tests.", "With spin–orbit coupling a gap in r²SCAN+rVV10 is usually too narrow, so it needn't be nearer the real one than the gap without."], "structure": {"cell": {"a": 8.69, "b": 8.647, "c": 9.474, "alpha": 68.29, "beta": 81.19, "gamma": 69.05}, "sites": [["N", "2i", -0.0046, 0.3159, 0.0188], ["N", "2i", 0.1244, 0.8529, 0.3063], ["N", "2i", 0.3949, 0.2384, 0.4039], ["H", "2i", 0.0434, 0.2121, 0.3719], ["H", "2i", 0.0823, 0.5873, 0.6089], ["H", "2i", 0.1206, 0.8928, 0.1911], ["H", "2i", 0.1891, 0.8807, 0.6034], ["H", "2i", 0.1795, 0.4583, 0.354], ["H", "2i", 0.2757, 0.9743, 0.3453], ["H", "2i", 0.3119, 0.6646, 0.6183], ["H", "2i", 0.3039, 0.6137, 0.1334], ["H", "2i", 0.3292, 0.47, 0.4539], ["H", "2i", 0.3768, 0.7554, 0.3533], ["H", "2i", 0.3865, 0.1482, 0.5085], ["H", "2i", 0.4002, 0.3475, 0.071], ["H", "2i", 0.4023, 0.6584, 0.8981], ["H", "2i", 0.4876, 0.553, 0.2271], ["U", "2i", 0.2747, 0.1207, 0.8643], ["C", "2i", 0.0116, 0.793, 0.398], ["C", "2i", 0.0586, 0.7297, 0.5607], ["C", "2i", 0.2135, 0.7784, 0.554], ["C", "2i", 0.262, 0.8443, 0.3834], ["C", "2i", 0.3116, 0.4276, 0.3641], ["C", "2i", 0.394, 0.5046, 0.2111], ["C", "2i", 0.4752, 0.3493, 0.1531], ["C", "2i", 0.4864, 0.191, 0.2926], ["O", "2i", 0.0105, 0.6748, 0.1176], ["O", "2i", 0.1228, 0.6116, 0.9152], ["O", "2i", 0.1159, 0.2131, 0.6428], ["O", "2i", 0.1347, 0.2246, 0.0813], ["O", "2i", 0.1974, 0.9401, 0.9612], ["O", "2i", 0.337, 0.3091, 0.7593], ["O", "2i", 0.4299, 0.9667, 0.6928], ["O", "2i", 0.4562, 0.0399, 0.0548]], "relaxed_in": "r²SCAN+rVV10", "starting_structure": "a measured one from the Crystallography Open Database"}, "values": {"filled_shells": {"N 2p": {"electrons_per_atom": 3.0, "centre_eV": -6.18, "lower_mark_eV": -9.8, "upper_mark_eV": -1.0}, "H 1s": {"electrons_per_atom": 0.7, "centre_eV": -5.36, "lower_mark_eV": -9.9, "upper_mark_eV": -2.0}, "U 6d": {"electrons_per_atom": 1.7, "centre_eV": -4.05, "lower_mark_eV": -7.6, "upper_mark_eV": -2.2}, "U 5f": {"electrons_per_atom": 2.6, "centre_eV": -2.1, "lower_mark_eV": -3.9, "upper_mark_eV": -0.9}, "C 2p": {"electrons_per_atom": 2.7, "centre_eV": -4.92, "lower_mark_eV": -8.6, "upper_mark_eV": -2.4}, "O 2p": {"electrons_per_atom": 4.4, "centre_eV": -3.43, "lower_mark_eV": -7.8, "upper_mark_eV": -1.2}}, "shares_within_0.3_eV_of_the_valence_band_top_percent": {"O 2p": 88, "U 5f": 10, "C 2p": 1, "the rest": 1}, "shares_within_0.3_eV_of_the_conduction_band_bottom_percent": {"U 5f": 94, "O 2p": 4, "N 2p": 1, "C 2p": 1, "the rest": 1}, "shares_of_the_highest_filled_state_percent": {"O 2p": 88, "U 5f": 10, "C 2p": 1, "the rest": 1}, "shares_of_the_lowest_empty_state_percent": {"U 5f": 99, "O 2p": 1}}, "ground_state": {"method": "r²SCAN+rVV10", "program": "our DFT code", "energy_above_hull_meV_per_atom": 290, "magnetic_order": "none"}, "run_times": {"this_property": ["Our DFT code, r²SCAN+rVV10 single point with density of states (68 atoms, 36 k-points, 392-point k-mesh for the density of states): 3.0 min on 16 vCPUs (AMD EPYC)."]}}